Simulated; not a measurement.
{"formula": "ScRhB4", "space_group": "Cmmm", "property": "Bader charges", "method": {"name": "r²SCAN, with Bader's analysis of the density", "program": "our DFT code", "known_error": "In our tests on over 100 crystals, our DFT code's and VASP's mean charges of an element differed by 0.01 e in the median, and by about 0.3 e at most, in perchlorates, where our DFT code's match a calculation with all the electrons."}, "notes": ["Sites are numbered by element in the order of the structure's list, and are given only where an element's atoms differ by 0.05 e or more.", "A Bader charge is not an oxidation state: in a salt it's usually smaller, and in an alloy it also counts how the atoms share the space.", "Our own script averages the atoms' charges, and gives any maximum of the density on a bond between two like atoms of a non-metal or metalloid to those atoms.", "Electrons between the atoms, as in an electride, count as an atom's unless the density has a maximum there."], "values": {"mean_charges_e": {"Sc": 1.73, "Rh": -0.17, "B": -0.39}, "charges_of_unlike_sites_e": {"B1": -0.39, "B2": -0.46, "B3": -0.35}, "mean_basin_volumes_Å3": {"Sc": 9.5, "Rh": 13.9, "B": 8.3}}, "structure": {"cell": {"a": 7.236, "b": 9.174, "c": 3.416}, "sites": [["Sc", "4i", 0, 0.2027, 0], ["Rh", "4g", 0.3094, 0, 0], ["B", "4h", 0.1177, 0, 0.5], ["B", "4j", 0, 0.4058, 0.5], ["B", "8q", 0.222, 0.3393, 0.5]], "relaxed_in": "r²SCAN", "starting_structure": "a calculated one, made by putting other elements into a structure from the Materials Project or the Crystallography Open Database and relaxing it with the learned potential PET-OMat"}, "ground_state": {"method": "r²SCAN", "program": "our DFT code", "energy_above_hull_meV_per_atom": 8, "magnetic_order": "none"}, "run_times": {"this_property": ["Our DFT code, r²SCAN single point with Bader charges (12 atoms, 784 k-points): 38 s on 4 vCPUs (AMD EPYC)."]}}